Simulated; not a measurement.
{"formula": "Sc4MgCo3", "space_group": "P4/mmm", "property": "electric field gradients and quadrupole couplings", "method": {"name": "r²SCAN", "program": "dft", "known_error": "In our tests on 74 crystals, none a known magnet or with a U, 83 quadrupole couplings lay typically 10% from the measured ones, but small ones can be far off, and in four salts with nearly degenerate d orbitals Fe's Mössbauer splittings were mostly 1.6 to 3 times too large."}, "notes": ["The gradients are for atoms at rest. Vzz is the tensor's principal value of largest size. A coupling is the size of eQVzz/h, for the isotope's tabulated quadrupole moment Q (Stone, IAEA, INDC(NDS)-0833, 2021). A site's number counts its element's sites in the structure's order.", "The gradients are those of the magnetic state, whose order, uneven filling of the orbitals or slight distortion can give a site a gradient or an asymmetry that the structure's symmetry forbids. Where it makes a site's atoms differ, the largest is given. An NQR line leaves out the hyperfine field of that order, which would split it.", "The remaining notes are on the crystal's structure and ground state.", "r²SCAN puts the magnetic metals Cr, Fe and Co too low in energy beside many of their compounds, so one that has been made can seem unstable, most of all where that element is among its competing phases.", "r²SCAN can give a metal moments that are too large, or that the real one lacks, and can choose the wrong order."], "caution": "Some of these results are doubtful; see the notes after them.", "structure": {"cell": {"a": 3.164, "c": 14.119}, "sites": [["Sc", "2g", 0, 0, 0.1702], ["Sc", "2g", 0, 0, 0.3894], ["Mg", "1c", 0.5, 0.5, 0], ["Co", "1d", 0.5, 0.5, 0.5], ["Co", "2h", 0.5, 0.5, 0.2732]], "relaxed_in": "r²SCAN", "starting_structure": "a guess, made by putting other elements into another crystal's structure, and relaxing or resizing it with learned potentials"}, "values": {"sites": {"Sc1": {"Vzz_1e21_V_per_m2": 1.2, "asymmetry": 0.0, "Vzz_axis": "along c", "isotope": "45Sc", "quadrupole_coupling_size_MHz": 6.4, "highest_NQR_line_MHz": 1.37}, "Sc2": {"Vzz_1e21_V_per_m2": -0.18, "asymmetry": 0.0, "Vzz_axis": "along c", "isotope": "45Sc", "quadrupole_coupling_size_MHz": 0.982, "highest_NQR_line_MHz": 0.21}, "Mg": {"Vzz_1e21_V_per_m2": -0.79, "asymmetry": 0.0, "isotope": "25Mg", "quadrupole_coupling_size_MHz": 3.78, "highest_NQR_line_MHz": 1.13}, "Co1": {"Vzz_1e21_V_per_m2": 0.04, "asymmetry": 0.0, "isotope": "59Co", "quadrupole_coupling_size_MHz": 0.441, "highest_NQR_line_MHz": 0.095}, "Co2": {"Vzz_1e21_V_per_m2": 0.57, "asymmetry": 0.0, "isotope": "59Co", "quadrupole_coupling_size_MHz": 5.76, "highest_NQR_line_MHz": 1.23}}}, "ground_state": {"method": "r²SCAN", "program": "dft", "energy_above_hull_meV_per_atom": 1, "magnetic_order": "ferromagnetic"}, "notes_on_the_results": {"notes": ["At Mg, Co1 and Co2, a coarser mesh of k-points may change the gradient by up to a quarter, or by 0.04 × 10²¹ V/m² where it is small."]}, "run_times": {"this_property": ["r²SCAN single point with electric field gradients, 2 runs (8 atoms, spin-polarised): 50 s (1,350 k-points) and 68 s (2,592 k-points) on 16 vCPUs (AMD EPYC)."]}}